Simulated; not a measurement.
{"formula": "Eu3Os2O10", "space_group": "C2/m", "property": "Bader charges", "method": {"name": "r²SCAN, with Bader's analysis of the density", "program": "our DFT code", "known_error": "In our tests on over 100 crystals, our DFT code's and VASP's mean charges of an element differed by 0.01 e in the median, and by about 0.3 e at most, in perchlorates, where our DFT code's match a calculation with all the electrons."}, "notes": ["Sites are numbered by element in the order of the structure's list, and are given only where an element's atoms differ by 0.05 e or more.", "A Bader charge is not an oxidation state: in a salt it's usually smaller, and in an alloy it also counts how the atoms share the space.", "Our own script averages the atoms' charges, and gives any maximum of the density on a bond between two like atoms of a non-metal or metalloid to those atoms.", "Electrons between the atoms, as in an electride, count as an atom's unless the density has a maximum there.", "The values leave out spin–orbit coupling.", "The remaining notes are on the crystal's structure and ground state.", "r²SCAN can make the volume of a compound of divalent Eu 5% too small. It also binds trivalent Eu too weakly, by about 0.6 eV for each Eu atom beyond its usual error, in our test against measurement.", "r²SCAN can choose the wrong magnetic order in a metal."], "caution": "The crystal's structure or ground state is in some doubt; see the notes after the results.", "values": {"mean_charges_e": {"Eu": 2.06, "Os": 2.4, "O": -1.1}, "charges_of_unlike_sites_e": {"Eu1": 2.12, "Eu2": 2.02, "O1": -1.15, "O2": -1.15, "O3": -1.04, "O4": -1.07}, "mean_basin_volumes_Å3": {"Eu": 15.3, "Os": 9.6, "O": 12.2}}, "structure": {"cell": {"a": 7.718, "b": 7.769, "c": 6.892, "beta": 114.99}, "sites": [["Eu", "2a", 0, 0, 0], ["Eu", "4h", 0, 0.2572, 0.5], ["Os", "4i", 0.366, 0, 0.8236], ["O", "4i", 0.0946, 0, 0.7189], ["O", "4i", 0.3273, 0, 0.5261], ["O", "4i", 0.3512, 0, 0.1008], ["O", "8j", 0.1319, 0.2617, 0.2086]], "relaxed_in": "r²SCAN", "starting_structure": "a guess, made by putting other elements into another crystal's structure, and relaxing or resizing it with learned potentials"}, "ground_state": {"method": "r²SCAN", "program": "our DFT code", "energy_above_hull_meV_per_atom": 12, "magnetic_order": "ferromagnetic", "kind_of_order_is_decided_in_this_method": false}, "notes_on_the_results": {"notes": ["The remaining notes are on the crystal's structure and ground state.", "Its Eu has a moment of about 6 μB, which marks it as trivalent, or nearly so. The real trivalent ion has no moment in its ground state, since its orbital moment, which is left out here, cancels its spin. r²SCAN also puts its one empty majority-spin 4f level at or just above the Fermi level, which closes any real gap or makes it far too narrow.", "The magnetic order is undecided, since the lowest states are too close to rank with confidence.", "r²SCAN puts europium's filled 4f states too high, which often closes a gap, and then makes its magnetic order unreliable. In that functional the crystal's electrons nearly fill whole bands, so the real one may well be a semiconductor."]}, "run_times": {"this_property": ["Our DFT code, r²SCAN single point with Bader charges (15 atoms, 484 k-points, spin-polarised): 3.8 min on 16 vCPUs (Intel Xeon)."]}}